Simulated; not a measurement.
{"formula": "Ca2BiSbO6", "space_group": "R3", "property": "Seebeck coefficient against doping and temperature", "of": {"carriers": "electrons"}, "method": {"name": "Boltzmann equation at a constant relaxation time, on r²SCAN's bands with spin–orbit coupling", "program": "The DFT code and BoltzTraP2 26.3.1", "known_error": "In our only tests with gaps over 1 eV in r²SCAN, on three oxides and TiCoSb, whose gaps reach 2.2 eV, it fell short of all 14 measured coefficients, typically by a third."}, "notes": ["BoltzTraP2 interpolated the bands from 289 k-points that symmetry leaves distinct, and misses further points near the edges by about 1 meV.", "Each mass is that of one parabolic band with as many electrons and the same conductivity or Seebeck coefficient.", "The values without an axis are for grains of all orientations side by side.", "While one sign of carrier conducts, the coefficient depends on how the relaxation time changes with energy, and not on its length. The second set of values has scattering in proportion to the density of states, which in doped crystals missed measurements by more, nearly always falling short, and sometimes had the wrong sign.", "The highest power factor is sought among the dopings of 10¹⁷ to 10²¹ per cm³ that give the coefficient the carriers' own sign, and leave the Fermi level within 0.5 eV of the gap.", "Doping only moves the Fermi level in the static crystal's bands, which is crude at 10²¹ per cm³. Phonon drag and polarons are left out, and whether the crystal can be so doped or so heated isn't calculated.", "The remaining notes are on the crystal's structure and ground state.", "With spin–orbit coupling a gap in r²SCAN is usually too narrow, so it needn't be nearer the real one than the gap without."], "structure": {"cell": {"a": 5.733, "c": 14.983}, "sites": [["Ca", "3a", 0, 0, 0], ["Ca", "3a", 0, 0, 0.4904], ["Bi", "3a", 0, 0, 0.2196], ["Sb", "3a", 0, 0, 0.7064], ["O", "9b", 0.0155, 0.3912, 0.4386], ["O", "9b", 0.0721, 0.6899, 0.2853]], "relaxed_in": "r²SCAN", "starting_structure": "a calculated one from the Alexandria database"}, "values": {"net_doping_per_cm3": [1e+18, 1e+19, 1e+20, 1e+21], "seebeck_coefficient_microvolt_per_K": {"300 K": [-574, -377, -191, -66], "600 K": [-674, -476, -282, -115], "900 K": [-726, -528, -331, -147]}, "seebeck_coefficient_with_scattering_by_density_of_states_microvolt_per_K": {"300 K": [-515, -319, -140, -21], "600 K": [-606, -408, -215, -57], "900 K": [-660, -462, -266, -90]}, "seebeck_coefficient_by_axis_microvolt_per_K": {"a": {"300 K": [-574, -377, -192, -68], "600 K": [-676, -478, -285, -118], "900 K": [-729, -531, -334, -150]}, "c": {"300 K": [-574, -377, -190, -61], "600 K": [-669, -471, -277, -110], "900 K": [-722, -523, -327, -143]}}, "conductivity_over_relaxation_time_1e18_per_ohm_m_s": {"300 K": [0.028, 0.28, 2.8, 24], "600 K": [0.026, 0.26, 2.5, 22], "900 K": [0.022, 0.22, 2.2, 19]}, "conductivity_over_relaxation_time_by_axis_1e18_per_ohm_m_s": {"a": {"300 K": [0.025, 0.25, 2.5, 22], "600 K": [0.023, 0.23, 2.3, 20], "900 K": [0.02, 0.2, 2.0, 18]}, "c": {"300 K": [0.035, 0.35, 3.5, 29], "600 K": [0.031, 0.31, 3.1, 26], "900 K": [0.026, 0.26, 2.6, 22]}}, "fermi_level_above_the_conduction_band_bottom_eV": {"300 K": [-0.11, -0.05, 0.03, 0.17], "600 K": [-0.27, -0.15, -0.03, 0.15], "900 K": [-0.47, -0.29, -0.11, 0.11]}, "conductivity_mass_in_electron_masses": {"300 K": [0.99, 0.99, 1.0, 1.2], "600 K": [1.1, 1.1, 1.1, 1.3], "900 K": [1.3, 1.3, 1.3, 1.5]}, "seebeck_mass_in_electron_masses": {"300 K": [1.9, 1.9, 1.9, 2.2], "600 K": [2.0, 2.0, 2.0, 2.1], "900 K": [2.0, 2.0, 2.0, 2.0]}, "highest_power_factor_over_relaxation_time_1e10_W_per_m_K2_s": {"300 K": 11, "600 K": 30, "900 K": 43}, "doping_at_that_power_factor_per_cm3": {"300 K": 3e+20, "600 K": 6e+20, "900 K": 7e+20}, "seebeck_coefficient_at_that_power_factor_microvolt_per_K": {"300 K": -120, "600 K": -146, "900 K": -170}, "gap_of_these_bands_eV": 2.69}, "ground_state": {"method": "r²SCAN", "program": "dft", "energy_above_hull_meV_per_atom": 43, "magnetic_order": "none"}, "notes_on_the_results": {"notes": ["The bands have a gap of 2.69 eV, against a gap of 2.99 eV without spin–orbit coupling.", "Within 0.3 eV of their bottom, the conduction bands have minima at a point near k = (0.46, 0.06, 0.48) (6 valleys, in one spin–orbit branch), at the zone-boundary point k = (0.5, 0, 0.5) (3 valleys, in one spin–orbit branch, 0.02 eV higher) and at the zone-boundary point k = (0, 0, 1.5) (one valley, 0.14 eV higher). Here k is in the reciprocal axes of the conventional cell. Valleys with a barrier of under 15 meV between them count as one. Where the coupling parts the spins, a valley that is named for a point may lie beside it.", "The remaining notes are on the crystal's structure and ground state.", "Without spin–orbit coupling, a wide gap in r²SCAN of an oxide of Bi is typically within about 10% of the measured edge of absorption."]}, "run_times": {"this_property": ["r²SCAN+SOC single point with band energies, 3 runs (10 atoms, 4×4×4 k-mesh): from 9 s (bands at 20 k-points) to 38 s (bands at 253 k-points) on 16 vCPUs, summing to 72 s.", "BoltzTraP2, band interpolation and Boltzmann transport (10 atoms, 4 bands, 289 irreducible k-points): 5 s on 4 vCPUs (AMD EPYC).", "BoltzTraP2, band interpolation and search for valleys (10 atoms, 4 bands, 289 irreducible k-points): 3 s on 4 vCPUs (AMD EPYC).", "Together these used 20 vCPU-minutes."]}}